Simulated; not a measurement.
{"formula": "Sc2AuGa", "space_group": "Fm-3m", "property": "Bader charges", "method": {"name": "r²SCAN, with Bader's analysis of the density", "program": "our DFT code", "known_error": "In our tests on over 100 crystals, our DFT code's and VASP's mean charges of an element differed by 0.01 e in the median, and by about 0.3 e at most, in perchlorates, where our DFT code's match a calculation with all the electrons."}, "notes": ["A Bader charge is not an oxidation state: in a salt it's usually smaller, and in an alloy it also counts how the atoms share the space.", "Our own script averages the atoms' charges, and gives any maximum of the density on a bond between two like atoms of a non-metal or metalloid to those atoms.", "Electrons between the atoms, as in an electride, count as an atom's unless the density has a maximum there.", "The values leave out spin–orbit coupling."], "structure": {"cell": {"a": 6.752}, "sites": [["Sc", "8c", 0.25, 0.25, 0.25], ["Au", "4a", 0, 0, 0], ["Ga", "4b", 0.5, 0.5, 0.5]], "relaxed_in": "r²SCAN", "starting_structure": "a calculated one from the Alexandria database"}, "values": {"mean_charges_e": {"Sc": 1.56, "Au": -1.87, "Ga": -1.25}, "mean_basin_volumes_Å3": {"Sc": 11.5, "Au": 29.2, "Ga": 24.6}}, "ground_state": {"method": "r²SCAN", "program": "our DFT code", "energy_above_hull_meV_per_atom": 26, "magnetic_order": "none"}, "run_times": {"this_property": ["Our DFT code, r²SCAN single point with Bader charges (4 atoms, 14×14×14 k-mesh): 17 s on 4 vCPUs (Intel Xeon)."]}}